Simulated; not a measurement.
{"formula": "ZnInAlSe4", "space_group": "I-4", "property": "Seebeck coefficient against doping and temperature", "of": {"carriers": "electrons"}, "method": {"name": "Boltzmann equation at a constant relaxation time, on HSE06's bands with spin–orbit coupling, as our own script fitted them to its levels and r²SCAN's", "program": "The DFT code and BoltzTraP2 26.3.1", "known_error": "In our only tests with gaps over 1 eV in r²SCAN, on three oxides and TiCoSb, whose gaps reach 2.2 eV, it fell short of all 14 measured coefficients, typically by a third."}, "notes": ["BoltzTraP2 interpolated the bands from 140 k-points that symmetry leaves distinct, and misses further points near the edges by about 1 meV.", "Each mass is that of one parabolic band with as many electrons and the same conductivity or Seebeck coefficient.", "The values without an axis are for grains of all orientations side by side.", "While one sign of carrier conducts, the coefficient depends on how the relaxation time changes with energy, and not on its length. The second set of values has scattering in proportion to the density of states, which in doped crystals missed measurements by more, nearly always falling short, and sometimes had the wrong sign.", "Doping only moves the Fermi level in the static crystal's bands, which is crude at 10²¹ per cm³. Phonon drag and polarons are left out, and whether the crystal can be so doped or so heated isn't calculated.", "The remaining notes are on the crystal's structure and ground state.", "The gap in r²SCAN+rVV10 is typically 20 to 30% too narrow, by our tests."], "caution": "Some of these results are doubtful; see the notes after them.", "values": {"net_doping_per_cm3": [1e+18, 1e+19, 1e+20, 1e+21], "seebeck_coefficient_microvolt_per_K": {"300 K": [-284, -115, -31, null], "600 K": [-376, -189, -66, null], "900 K": [-435, -244, -104, null]}, "seebeck_coefficient_with_scattering_by_density_of_states_microvolt_per_K": {"300 K": [-234, -77, -10, null], "600 K": [-321, -138, -18, null], "900 K": [-372, -182, -32, null]}, "seebeck_coefficient_by_axis_microvolt_per_K": {"a": {"300 K": [-285, -115, -31, null], "600 K": [-376, -189, -66, null], "900 K": [-435, -244, -104, null]}, "c": {"300 K": [-284, -114, -30, null], "600 K": [-375, -188, -66, null], "900 K": [-434, -243, -105, null]}}, "conductivity_over_relaxation_time_1e18_per_ohm_m_s": {"300 K": [0.14, 1.4, 11, null], "600 K": [0.13, 1.3, 10, null], "900 K": [0.12, 1.2, 10, null]}, "conductivity_over_relaxation_time_by_axis_1e18_per_ohm_m_s": {"a": {"300 K": [0.17, 1.6, 12, null], "600 K": [0.15, 1.5, 12, null], "900 K": [0.14, 1.4, 12, null]}, "c": {"300 K": [0.097, 0.93, 7.1, null], "600 K": [0.09, 0.87, 6.9, null], "900 K": [0.084, 0.81, 6.7, null]}}, "fermi_level_above_the_conduction_band_bottom_eV": {"300 K": [-0.02, 0.08, 0.34, null], "600 K": [-0.09, 0.05, 0.33, null], "900 K": [-0.19, 0.0, 0.3, null]}, "conductivity_mass_in_electron_masses": {"300 K": [0.2, 0.21, 0.27, null], "600 K": [0.21, 0.22, 0.27, null], "900 K": [0.23, 0.23, 0.28, null]}, "seebeck_mass_in_electron_masses": {"300 K": [0.19, 0.2, 0.22, null], "600 K": [0.2, 0.2, 0.24, null], "900 K": [0.21, 0.22, 0.27, null]}, "highest_power_factor_over_relaxation_time_1e10_W_per_m_K2_s": {"300 K": 1.8, "600 K": 7.4, "900 K": 16}, "doping_at_that_power_factor_per_cm3": {"300 K": 2e+20, "600 K": 2e+20, "900 K": 3e+20}, "seebeck_coefficient_at_that_power_factor_microvolt_per_K": {"300 K": -31, "600 K": -60, "900 K": -86}, "with_a_coefficient_of_at_least_100_microvolt_per_K": {"highest_power_factor_over_relaxation_time_1e10_W_per_m_K2_s": {"300 K": 1.8, "600 K": 5.0, "900 K": 11}, "doping_at_that_power_factor_per_cm3": {"300 K": 7e+18, "600 K": 2e+19, "900 K": 1e+20}, "seebeck_coefficient_at_that_power_factor_microvolt_per_K": {"300 K": -134, "600 K": -134, "900 K": -100}}, "gap_of_these_bands_eV": 2.33}, "structure": {"cell": {"a": 5.711, "c": 10.931}, "sites": [["Zn", "2a", 0, 0, 0], ["In", "2b", 0, 0, 0.5], ["Al", "2c", 0, 0.5, 0.25], ["Se", "8g", 0.2337, 0.2449, 0.8614]], "relaxed_in": "r²SCAN+rVV10", "starting_structure": "a calculated one, made by putting other elements into a structure from the Materials Project or the Crystallography Open Database and relaxing it with the learned potential PET-OMat"}, "ground_state": {"method": "r²SCAN+rVV10", "program": "dft", "energy_above_hull_meV_per_atom": 0, "magnetic_order": "none"}, "notes_on_the_results": {"notes": ["The bands are r²SCAN's, corrected by a fit to HSE06's own levels at 40 k-points. Near the edges the fit misses a point that is left out of it by about 1 meV, on average.", "The bands have a gap of 2.33 eV, against a gap of 1.89 eV in r²SCAN with spin–orbit coupling.", "Within 0.3 eV of their bottom, the conduction bands have minima at Γ (one valley).", "A null Seebeck coefficient at one doping is where the Fermi level would lie over 0.5 eV beyond the gap, which wasn't calculated.", "The highest power factor is sought among the dopings of 10¹⁷ to 10²¹ per cm³ that give the coefficient the carriers' own sign, and leave the Fermi level within 0.5 eV of the gap. At 300, 600 and 900 K it is still rising at one of those limits. At 300, 600 and 900 K its coefficient is under 100 μV/K in size, so the carriers' own conduction of heat would leave a poor thermoelectric."]}, "run_times": {"this_property": ["r²SCAN single point, 2 runs (7 atoms): 8 s (4×4×4 k-mesh) and 15 s (245 k-points) on 4 vCPUs (AMD EPYC).", "r²SCAN single point with band energies, 2 runs (7 atoms, 4×4×4 k-mesh): 8 s (bands at 9 k-points) and 16 s (bands at 62 k-points) on 4 vCPUs (AMD EPYC).", "r²SCAN+SOC single point with band energies, 3 runs (7 atoms, 4×4×4 k-mesh): from 12 s (bands at 32 k-points) to 31 s (bands at 124 k-points) on 16 vCPUs (AMD EPYC), summing to 58 s.", "r²SCAN+SOC single point with band energies, 2 runs (7 atoms, 4×4×4 k-mesh): 16 s (bands at 3 k-points) and 25 s (bands at 6 k-points) on 4 vCPUs (AMD EPYC).", "Gaussian-process model of a hybrid's correction to the bands, 3 runs: 1 s each on 4 vCPUs (Intel Xeon), summing to 3 s.", "HSE06+SOC single point with band energies, 2 runs (7 atoms, 3×3×3 k-mesh, light settings): 84 s (bands at 15 k-points) and 1.8 min (bands at 19 k-points) on 16 vCPUs (AMD EPYC).", "BoltzTraP2, band interpolation and Boltzmann transport (7 atoms, 10 bands, 140 irreducible k-points): 11 s on 4 vCPUs (Intel Xeon).", "BoltzTraP2, band interpolation and search for valleys (7 atoms, 10 bands, 140 irreducible k-points): 9 s on 4 vCPUs (Intel Xeon).", "Together these used 74 vCPU-minutes."]}}